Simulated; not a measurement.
{"formula": "BaTi(PO4)2", "space_group": "C2/m", "property": "electric field gradients and quadrupole couplings", "method": {"name": "r²SCAN", "program": "dft", "known_error": "In our tests on 74 crystals, 83 quadrupole couplings of various elements lay typically 10% from the measured ones, and within 25% four times in five, though small ones can be far off."}, "notes": ["The gradients are for atoms at rest. Vzz is the tensor's principal value of largest size. A coupling is the size of eQVzz/h, for the isotope's tabulated quadrupole moment Q (Stone, IAEA, INDC(NDS)-0833, 2021). A site's number counts its element's sites in the structure's order.", "The remaining notes are on the crystal's structure and ground state.", "In a wide-gap oxide of Ti, V, Nb, Ta, Mo or W, the gap in r²SCAN is typically 0 to 15% below the measured edge of absorption, by our tests."], "values": {"sites": {"Ba": {"Vzz_1e21_V_per_m2": -8.59, "asymmetry": 0.06, "isotope": "137Ba", "quadrupole_coupling_size_MHz": 49.0, "highest_NQR_line_MHz": 24.5}, "Ti": {"Vzz_1e21_V_per_m2": -3.92, "asymmetry": 0.11, "Vzz_axis": "towards a neighbouring O", "isotope": "49Ti", "quadrupole_coupling_size_MHz": 23.4, "highest_NQR_line_MHz": 5.02}, "P": {"Vzz_1e21_V_per_m2": -2.58, "asymmetry": 0.07}, "O1": {"Vzz_1e21_V_per_m2": 9.19, "asymmetry": 0.1, "isotope": "17O", "quadrupole_coupling_size_MHz": 5.69, "highest_NQR_line_MHz": 1.7}, "O2": {"Vzz_1e21_V_per_m2": 7.58, "asymmetry": 0.01, "isotope": "17O", "quadrupole_coupling_size_MHz": 4.69, "highest_NQR_line_MHz": 1.41}, "O3": {"Vzz_1e21_V_per_m2": 8.9, "asymmetry": 0.21, "isotope": "17O", "quadrupole_coupling_size_MHz": 5.51, "highest_NQR_line_MHz": 1.64}}}, "structure": {"cell": {"a": 8.294, "b": 5.205, "c": 7.739, "beta": 94.32}, "sites": [["Ba", "2a", 0, 0, 0], ["Ti", "2c", 0, 0, 0.5], ["P", "4i", 0.3655, 0, 0.7081], ["O", "4i", 0.2233, 0, 0.5696], ["O", "4i", 0.3158, 0, 0.8922], ["O", "8j", 0.03, 0.2591, 0.3204]], "relaxed_in": "r²SCAN", "starting_structure": "a calculated one from the Materials Project"}, "ground_state": {"method": "r²SCAN", "program": "dft", "energy_above_hull_meV_per_atom": 0, "magnetic_order": "none"}, "run_times": {"this_property": ["r²SCAN single point with electric field gradients (12 atoms, 240 k-points): 14 s on 4 vCPUs (AMD EPYC)."]}}